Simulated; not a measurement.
{"material": "amorphous Co₇₀Si₁₃B₁₂P₅", "nominal_atomic_percent": {"B": 12.0, "Co": 70.0, "P": 5.0, "Si": 13.0}, "how_its_cells_were_made": "The learned potential PET-OMat-S 1.0 cooled 4 melts of about 100 atoms (starting temperature 2300 to 2700 K) at 65 to 74 K/ps, with its pressure corrected to DFT's, to 45% of their starting temperature, and then to 300 K in a few ps. VASP, in r²SCAN at one k-point, with collinear spin from a ferromagnetic start, then relaxed each glass's atoms and volume at 0 K. So fast a quench leaves more disorder than a real glass has, and the composition may really crystallise or unmix.", "cell": "Number 2 of 4. One cell's values scatter about the glass's.", "atoms_in_the_cell": {"B": 12, "Co": 71, "P": 5, "Si": 13}, "structure": {"method": "A learned potential's quench, relaxed in r²SCAN by VASP.", "cubic_cell_side_angstrom": 10.112, "positions_angstrom": {"B": [[9.33, 1.19, 4.96], [5.25, 4.4, 8.79], [7.06, 3.25, 6.57], [6.8, 0.76, 2.12], [8.11, 6.2, 7.99], [2.8, 3.55, 5.4], [6.84, 9.29, 9.61], [6.31, 5.92, 8.51], [2.37, 0.72, 4.54], [1.41, 7.37, 1.95], [6.38, 0.96, 3.92], [5.7, 8.28, 8.66]], "Co": [[1.32, 3.76, 6.87], [0.82, 1.24, 3.0], [0.19, 6.17, 7.29], [8.95, 7.29, 5.53], [2.64, 2.48, 8.67], [0.39, 9.26, 1.81], [2.05, 9.73, 6.18], [1.65, 4.12, 3.6], [4.95, 0.07, 9.12], [10.02, 4.96, 5.1], [5.73, 5.64, 0.38], [0.8, 1.48, 0.09], [1.06, 1.95, 5.36], [4.37, 4.66, 4.41], [9.57, 6.96, 1.61], [6.43, 9.04, 3.06], [8.75, 8.24, 7.8], [8.32, 0.48, 3.43], [5.31, 8.1, 0.59], [1.05, 9.48, 8.62], [0.62, 6.99, 3.81], [3.2, 2.45, 3.77], [7.95, 9.17, 1.2], [8.11, 4.92, 1.1], [7.13, 3.76, 4.56], [3.46, 4.49, 9.82], [7.49, 9.1, 5.38], [2.29, 7.51, 7.44], [6.57, 7.32, 7.02], [4.01, 4.37, 2.11], [4.89, 0.2, 1.44], [4.42, 2.2, 0.13], [2.98, 6.58, 3.3], [2.8, 0.47, 0.08], [6.85, 1.15, 0.07], [4.38, 0.36, 3.93], [5.33, 2.3, 2.62], [9.29, 0.31, 6.79], [6.27, 3.42, 0.38], [2.88, 8.49, 1.35], [5.38, 6.59, 2.88], [4.39, 8.75, 7.17], [2.4, 2.81, 1.32], [7.36, 1.42, 5.64], [5.21, 2.58, 5.26], [9.38, 5.81, 9.54], [4.24, 6.44, 6.19], [0.12, 3.26, 1.54], [8.07, 5.22, 6.24], [5.2, 8.19, 4.95], [5.56, 2.41, 7.93], [7.99, 6.12, 3.54], [0.11, 9.5, 4.69], [2.18, 9.14, 3.55], [1.56, 6.88, 9.82], [3.72, 4.08, 7.2], [5.8, 4.78, 6.76], [8.78, 2.82, 9.9], [0.3, 1.92, 8.03], [6.85, 9.88, 7.64], [2.2, 5.53, 5.52], [7.36, 7.35, 9.54], [1.54, 5.31, 1.55], [8.92, 0.2, 9.28], [4.38, 6.48, 8.59], [7.68, 2.69, 2.16], [1.04, 4.05, 9.52], [7.33, 4.23, 8.52], [9.39, 2.88, 3.79], [9.11, 2.92, 6.12], [3.31, 1.77, 6.24]], "P": [[4.33, 8.5, 2.92], [2.25, 5.46, 8.09], [2.85, 0.76, 2.25], [3.04, 0.39, 7.95], [0.42, 8.39, 6.63]], "Si": [[9.06, 1.08, 1.38], [9.64, 8.2, 9.89], [6.29, 6.14, 4.97], [5.4, 0.27, 5.95], [7.19, 7.05, 1.65], [2.78, 7.84, 5.25], [3.31, 8.44, 9.29], [9.46, 4.13, 7.97], [3.66, 6.4, 0.98], [8.74, 8.32, 3.34], [9.7, 4.99, 2.81], [7.9, 1.87, 7.99], [6.3, 4.53, 2.54]]}}, "density": {"method": "The volume that VASP's r²SCAN gave after the learned potential's quench.", "known_error": "Against 31 measured amorphous metals it was 3% high on average, and its root-mean-square error in a change was 9%.", "g_per_cm3": 7.76}}